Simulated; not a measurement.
{"formula": "Sc(TeO3)F", "space_group": "Pnna", "property": "point defect", "of": {"defect": "Cl on O's site", "site": ["O", "8e", 0.0455, 0.1606, 0.3508]}, "method": {"name": "r²SCAN supercell at one k-point, searched from several starting structures in PBEsol, corrected for its size, and set against HSE06's band edges", "program": "VASP 6.6.1, with our DFT code for the band edges and the permittivity, and pydefect 0.10.1 for the correction"}, "notes": ["The remaining notes are on the crystal's structure and ground state.", "The gap in r²SCAN is typically 20 to 30% too narrow, by our tests."], "caution": "Some of these results are doubtful; see the notes after them.", "values": {"host_band_gap_eV": 4.59, "stable_charges": [1, 0, -1], "transition_levels": [{"charges": "+1/0", "above_valence_band_eV": 2.77, "below_conduction_band_eV": 1.82}, {"charges": "0/-1", "above_valence_band_eV": 2.86, "below_conduction_band_eV": 1.73}], "formation_energy_with_fermi_level_at_valence_band_top_eV": {"+1": -0.6, "0": 2.17, "-1": 5.03}, "formation_energy_with_fermi_level_in_mid_gap_eV": 1.69, "growth_for_these_energies": {"favours_the_defect": "most", "chemical_potentials_from_elements_at_0_K_eV": {"Cl": -1.2, "O": -1.67}, "in_equilibrium_with": ["Cl₂ gas at 1000 K and 1 bar", "elemental Te", "solid ScOF from the Materials Project"]}, "unpaired_electrons": {"+1": 0, "0": 1, "-1": 0}, "capture_of_a_carrier": {"charge_before": 0, "captures": "hole", "zero_phonon_line_eV": 2.77, "relaxation_energy_eV": 1.46, "mean_phonon_energy_meV": 50, "huang_rhys_factor": 29.1, "classical_barrier_to_nonradiative_capture_eV": 0.29, "emission_peak_if_radiative_eV": 1.31, "emission_width_at_300_K_eV": 0.74}}, "structure": {"cell": {"a": 5.796, "b": 22.125, "c": 5.538}, "sites": [["Sc", "4c", 0.25, 0, 0.1776], ["Sc", "4d", 0.072, 0.25, 0.25], ["Te", "8e", 0.2067, 0.6076, 0.8046], ["O", "8e", 0.0455, 0.1606, 0.3508], ["O", "8e", 0.0561, 0.5505, 0.5948], ["O", "8e", 0.1367, 0.5608, 0.0749], ["F", "8e", 0.1849, 0.7315, 0.5019]], "relaxed_in": "r²SCAN", "starting_structure": "a measured one from the Crystallography Open Database"}, "ground_state": {"method": "r²SCAN", "program": "our DFT code", "energy_above_hull_meV_per_atom": 0, "magnetic_order": "none"}, "notes_on_the_results": {"notes": ["Charges from +1 to −1 were calculated, in a supercell of 192 atoms whose images lie 11.6 Å apart. There, at one mean-value k-point, away from Γ, VASP relaxed 14 defect structures with PBEsol, and then, with r²SCAN, the best at each charge that the defect held. A relaxation stops, often at its first step in the second functional, once it is predicted to gain under 4 meV more in the first or 8 meV in the second, and that gain is counted. One that runs out of steps may have up to 50 meV left. The size correction (after Kumagai and Oba) uses a static permittivity taken as 11.1 to 14.3 by axis. In our DFT code's perturbation theory with r²SCAN a polar vibration is too near zero in frequency to fix the permittivity, and that vibration is taken as real and very soft. Of three sites it is on the one that is lowest at a charge of +1, by 0.03 and 0.65 eV in PBEsol. Its other charges were started only there, and on another site its levels may differ.", "Aligned by the mean electrostatic potential, HSE06's valence-band top lies 0.50 eV below r²SCAN's, and its conduction-band bottom 0.38 eV above r²SCAN's, whose gap is 3.72 eV with the supercell's settings. These values leave out spin–orbit coupling, which narrows the ground state's gap by 0.02 eV. Unless it is said below, a deep level stays put while those edges move, so its depth changes by that edge's shift.", "At a charge of +1, it has 1 Sc at 2.48 Å, 2 Te at 2.65 to 2.89 Å, 2 F at 2.81 to 3.03 Å and 2 O at 2.87 to 2.98 Å, where O had 2 Te at 1.89 to 2.66 Å, 1 Sc at 2.06 Å, 2 F at 2.82 to 2.95 Å and 2 O at 2.89 Å, and lies 0.7 Å off the site. At a charge of 0, with one unpaired electron and 60% of the atoms' spin on one Te, it has 1 Sc at 2.44 Å, 1 F at 2.77 Å, 1 O at 2.85 Å and 1 Te at 2.88 Å, where O had 2 Te at 1.89 to 2.66 Å, 1 Sc at 2.06 Å, 1 O at 2.90 Å and 1 F at 2.95 Å (of which 1 Te is now 3.06 Å away), and lies 1.3 Å off the site, and one F atom has moved 0.7 Å away from the defect's site. At a charge of −1, it has 2 Sc at 2.46 to 2.93 Å, 2 F at 2.67 to 2.90 Å and 1 Te at 2.95 Å, where O had 1 Te at 1.89 Å, 1 Sc at 2.06 Å and 1 F at 2.97 Å (of which 1 Te is now 3.62 Å away), and lies 2.2 Å off the site, and one F atom has moved 1.2 Å away from the defect's site.", "At a charge of 0 the defect can capture a hole from the valence-band top, which frees 2.77 eV. The atoms then move, by 5.7 amu^½ Å in mass-weighted distance, and give 1.46 eV to phonons, so the emission peaks at 1.31 eV. Of that relaxation, 0.21 eV is the correction for the cell's size, mostly for the ions' polarisation beyond it. The motion and its forces are only those within the cell. By the forces that set off that motion, the phonons' mean energy is 50 meV, and so the Huang–Rhys factor is 29. That makes the band 0.64 eV wide at half its height in the cold, and 0.74 eV at 300 K. The two states' parabolas cross 0.29 eV up, which is the classical barrier to capture without light. Any error in HSE06's gap passes into these energies. Stiff modes rule the phonons' mean energy, so the Huang–Rhys factor is a lower bound. The hole is taken from its band's edge, though by this method it first traps itself in this crystal, by 0.59 eV, which would lower the zero-phonon line by as much. In our tests in GaN, this method's emission peaks were 0.15 to 0.9 eV too low.", "Cl₂, F₂ and O₂ are taken as no richer than at 1000 K and 1 bar, and all else is at 0 K. With the Fermi level less than 0.60 eV above the valence-band top its energy is below zero, so it would form until it had pushed the Fermi level back.", "The charge 0 is stable by only 0.04 eV, which is within this method's error, so it may not be stable at all. At a charge of −1 it has moved so far that it is really an interstitial beside a vacancy. Only the nearest neighbours are listed, so longer bonds may be left out. HSE06 often makes so wide a gap too narrow, by a few tenths of an eV or, in the widest, by over 2 eV, so levels may lie further from one edge or both than is given, and one just inside the true gap may be missed. The edges' error also passes into the formation energies of charged states, and of those with a shallow or localised carrier."], "on_the_method": {"known_error": "Twenty donors' levels were 0.15 eV from measured ones on average, but the seven deeper than 0.1 eV were 0.4 off and the worst 1.4; formation energies were 0.5 eV off for Schottky and Frenkel pairs, nearly all in halides, and a like calculation of neutral oxygen vacancies was 0.8 eV off."}}, "run_times": {"this_property": ["Our DFT code, r²SCAN single point (48 atoms, 18 k-points): 24 s on 4 vCPUs (Intel Xeon).", "Our DFT code, HSE06 single point with band energies (48 atoms, 12 k-points, bands at 1 k-point): 3.4 min on 32 vCPUs (Intel Xeon).", "Our DFT code, r²SCAN single point with band energies (48 atoms, 30 k-points, bands at 4 k-points): 24 s on 16 vCPUs (Intel Xeon).", "Our DFT code, r²SCAN DFPT Γ-point phonons, permittivity and Born charges with their ground state (48 atoms, 18 k-points, further k-points of its own for the field's response): 3.6 min on 16 vCPUs (AMD EPYC).", "pydefect, finite-size charge corrections, 15 runs: 2 to 5 s each on 4 vCPUs, summing to 46 s.", "Its runs, timed or not, include those on the perfect crystal, and any on an element, but not those behind its hull of competing phases."]}}